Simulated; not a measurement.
{"formula": "RuRh2Pt2", "space_group": "Immm", "property": "plasma frequency and Fermi velocity", "method": {"name": "r²SCAN", "program": "The DFT code and BoltzTraP2 26.3.1", "known_error": "In our tests on 28 metals, its plasma frequencies missed the measured ones by 13% in the median and were mostly too high, most of all in the magnets Fe and FeSn, at 1.7 and 2.6 times the measured."}, "notes": ["BoltzTraP2 interpolated the bands from 10728 irreducible k-points. The sums over the Fermi surface are at 300 K, without spin–orbit coupling. The plasma frequency is Drude's, unscreened. All electrons are taken to have one mean free path λ, which isn't calculated. Correlations that make electrons heavier are left out."], "structure": {"cell": {"a": 2.716, "b": 3.842, "c": 13.703}, "sites": [["Ru", "2a", 0, 0, 0], ["Rh", "4i", 0, 0, 0.4052], ["Pt", "4i", 0, 0, 0.197]], "relaxed_in": "r²SCAN", "starting_structure": "a calculated one from the Alexandria database"}, "values": {"plasma_frequency_eV": 7.1, "rms_fermi_velocity_1e5_m_per_s": 4.67, "resistivity_times_mean_free_path_1e-16_ohm_m2": 5.02, "lowest_plasma_frequency_eV": 6.47, "highest_plasma_frequency_eV": 7.75, "resistivity_times_mean_free_path_along_best_axis_1e-16_ohm_m2": 4.24, "resistivity_times_mean_free_path_along_worst_axis_1e-16_ohm_m2": 5.59}, "ground_state": {"method": "r²SCAN", "program": "dft", "energy_above_hull_meV_per_atom": 27, "magnetic_order": "none"}, "notes_on_the_results": {"notes": ["The plasma frequency is 7.75 eV along a, 7.02 along c and 6.47 along b, with a root mean square of 7.10. On their own k-mesh, these sums have 1.27 states per eV and atom at the Fermi level.", "The resistivity times λ is 4.24 × 10⁻¹⁶ Ω m² along a, 5.49 along c and 5.59 along b, with a harmonic mean of 5.02."]}, "run_times": {"this_property": ["r²SCAN single point with band energies, 6 runs (5 atoms, 560 k-points): from 16 s (bands at 197 k-points) to 26 s (bands at 507 k-points) on 4 vCPUs (AMD EPYC), summing to 2.0 min.", "r²SCAN single point with band energies, 11 runs (5 atoms, 560 k-points): from 10 s (bands at 1,197 k-points) to 16 s (bands at 1,533 k-points) on 16 vCPUs (AMD EPYC), summing to 2.1 min.", "BoltzTraP2, band interpolation and Boltzmann transport, 3 runs (5 atoms, 9 bands): from 6 s (197 irreducible k-points) to 19 s (1,296 irreducible k-points) on 4 vCPUs (AMD EPYC), summing to 35 s.", "BoltzTraP2, band interpolation and Boltzmann transport, 2 runs (5 atoms, 9 bands): 88 s (3,591 irreducible k-points) and 8.5 min (10,728 irreducible k-points) on 32 vCPUs (AMD EPYC).", "Together these used 6.0 vCPU-hours."]}}